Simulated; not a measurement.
{"formula": "DyPdBi", "space_group": "F-43m", "property": "dielectric response", "method": {"name": "r²SCAN perturbation theory, at 0 K", "program": "our DFT code", "known_error": "In our tests against measurements, in r²SCAN, electronic permittivities were typically 5% off (81 crystals), but no tested crystal had 4f in the core without being an oxide."}, "notes": ["The remaining notes are on the crystal's structure and ground state.", "Dy is calculated as trivalent, with its 4f electrons held in the core, so their moment and levels are left out. Its PAW file is pslibrary's, regenerated with an added f projector that was set by agreement with VASP.", "Without spin–orbit coupling, the gap in r²SCAN of a compound of Pb, Bi or Po can be far wider than the real one, as it is in PbTe and Bi₂Te₃.", "The ground state's values with spin–orbit coupling are our DFT code's without it, plus the changes that VASP finds in r²SCAN, since our DFT code can't add it with our PAW files that hold 4f electrons in the core."], "caution": "Some of these results are doubtful; see the notes after them.", "values": {"static_permittivity": null, "electronic_permittivity": null, "ionic_permittivity": null, "refractive_index": null, "principal_refractive_indices": null, "birefringence": null, "reflectance_below_the_gap": null, "electronic_polarisability_Å3_per_formula_unit": null, "static_permittivity_tensor": null, "electronic_permittivity_tensor": null, "born_charges_e": null, "infrared_active_frequencies_cm-1": null, "permittivity_that_each_adds": null, "other_optical_frequencies_cm-1": null, "highest_polar_longitudinal_frequency_cm-1": null}, "structure": {"cell": {"a": 6.668}, "sites": [["Dy", "4a", 0, 0, 0], ["Pd", "4c", 0.25, 0.25, 0.25], ["Bi", "4b", 0.5, 0.5, 0.5]], "relaxed_in": "r²SCAN", "starting_structure": "a calculated one from the Materials Project"}, "ground_state": {"method": "r²SCAN", "program": "our DFT code", "energy_above_hull_meV_per_atom": 0, "magnetic_order_without_4f_moments": "none"}, "notes_on_the_results": {"notes": ["The k-mesh may be coarse for the vibrations. It wasn't refined further, since a small error in their forces would change the static permittivity by under 4%.", "The numbers that follow are only as calculated, and are too unsure to count as results. In r²SCAN the gap is only 0.09 eV, under our limit of 0.1 eV, below which the response to a field may not be converged.", "Electronic permittivity ε∞, with the ions held: 24.88. Well below the gap and above the vibrations, the mean gives a refractive index of 4.988. The least direct gap is only 0.09 eV in r²SCAN, whose gaps are usually too narrow, and spin–orbit coupling is left out, so the electronic permittivity and the figures that follow from it may be far off.", "Born charges in e, as means over directions: Dy +2.46, Pd −1.55, Bi −0.91.", "Static permittivity, with the ions free and the cell held: 27.3. Of the 2.47 that the ions add to the mean permittivity, 1.47 comes from the vibration at 138 cm⁻¹ (kinetic energy 74% Pd and 21% Dy) and 1.00 from that at 119 cm⁻¹ (52% Bi and 45% Dy). The polar vibrations' mean frequency, weighted by what each adds and taken over inverse squares, is 129 cm⁻¹.", "Optical vibrations at Γ, without the longitudinal shift, in cm⁻¹: 119* (×3), 138* (×3). Those marked * are infrared-active. The lowest optical vibration's kinetic energy is 52% Bi and 45% Dy, and the highest one's 74% Pd and 21% Dy. With the field that a long polar wave brings, the highest frequency in any direction is 142 cm⁻¹, and that vibration's kinetic energy is 68% Pd and 31% Dy.", "Spin–orbit coupling closes the gap in r²SCAN, so these values, which leave it out, may be far off."]}, "run_times": {"this_property": ["Our DFT code, r²SCAN DFPT Γ-point phonons, permittivity and Born charges with their ground state (3 atoms, 8×8×8 k-mesh, 10×10×10 non-uniform k-mesh for the field's response in a reduced basis): 4.4 min on 4 vCPUs (Intel Xeon)."]}}